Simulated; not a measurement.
{"formula": "RbTlHg2Br8", "space_group": "P-1", "property": "Bader charges", "method": {"name": "r²SCAN+rVV10, with Bader's analysis of the density", "program": "our DFT code", "known_error": "In our tests on over 100 crystals, our DFT code's and VASP's mean charges of an element differed by 0.01 e in the median, and by about 0.3 e at most, in perchlorates, where our DFT code's match a calculation with all the electrons."}, "notes": ["Sites are numbered by element in the order of the structure's list, and are given only where an element's atoms differ by 0.05 e or more.", "A Bader charge is not an oxidation state: in a salt it's usually smaller, and in an alloy it also counts how the atoms share the space.", "Our own script averages the atoms' charges, and gives any maximum of the density on a bond between two like atoms of a non-metal or metalloid to those atoms.", "The values leave out spin–orbit coupling.", "The remaining notes are on the crystal's structure and ground state.", "The gap of a halide in r²SCAN+rVV10 is typically 25 to 35% too narrow, by our tests."], "structure": {"cell": {"a": 6.782, "b": 7.044, "c": 9.474, "alpha": 113.39, "beta": 94.69, "gamma": 97.26}, "sites": [["Rb", "1a", 0, 0, 0], ["Tl", "1b", 0, 0, 0.5], ["Hg", "2i", 0.4891, 0.7331, 0.2101], ["Br", "2i", 0.076, 0.6929, 0.2111], ["Br", "2i", 0.1732, 0.8142, 0.6539], ["Br", "2i", 0.3729, 0.2594, 0.5299], ["Br", "2i", 0.496, 0.2708, 0.0585]], "relaxed_in": "r²SCAN+rVV10", "starting_structure": "a calculated one from the Alexandria database"}, "values": {"mean_charges_e": {"Rb": 0.87, "Tl": 1.14, "Hg": 0.73, "Br": -0.43}, "charges_of_unlike_sites_e": {"Br1": -0.52, "Br2": -0.44, "Br3": -0.35, "Br4": -0.42}, "mean_basin_volumes_Å3": {"Rb": 30.0, "Tl": 19.6, "Hg": 24.4, "Br": 37.6}}, "ground_state": {"method": "r²SCAN+rVV10", "program": "our DFT code", "energy_above_hull_meV_per_atom": 36, "magnetic_order": "none"}, "notes_on_the_results": {"notes": ["The basins leave out 2% of the cell, where the density is under 0.001 electrons per bohr³."]}, "run_times": {"this_property": ["Our DFT code, r²SCAN+rVV10 single point with Bader charges (12 atoms, 112 k-points): 22 s on 16 vCPUs (Intel Xeon)."]}}